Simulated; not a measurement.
{"formula": "Mg4PdAl", "space_group": "I422", "property": "orbital make-up of the electronic states", "method": {"name": "r²SCAN, with Löwdin's projections of the states", "program": "our DFT code", "known_error": "In our tests on 61 crystals, our DFT code and VASP agreed within 0.05 eV on a centre and 1 point on a share nine times in ten, but another choice of orbitals often changes a share by 10 to 60% of itself, and typically moves a centre by 0.1 eV, or by 0.3 for an early metal's d and 0.7 for a metal's p."}, "notes": ["Our DFT code projects the states on free atoms' orbitals, made orthogonal by Löwdin's method, and our own script averages over energy, so counts and shares are approximate.", "A shell's centre is the mean energy of the middle 80% of its filled states, over all its element's atoms, and its marks are the means around their 10% and 90% points. Its count includes its share of the bonds, so a formally empty shell has one too.", "Energies are from the Fermi level, and states are counted down to −12 eV, or −17 for Al 3p. A shell may have gaps between its marks, so its centre is a mean and needn't be a level. Weight in a distant band can pull a mark far out, and the centre too.", "Densities of states are of both spins, and are converged to about 5%, except beside narrow peaks and in dips. Those at the Fermi level are averaged over about 0.1 eV, so beside a steep edge they take in its tail."], "caution": "Some of these results are doubtful; see the notes after them.", "structure": {"cell": {"a": 6.726, "c": 5.185}, "sites": [["Mg", "8j", 0.3383, 0.8383, 0.25], ["Pd", "2a", 0, 0, 0], ["Al", "2b", 0, 0, 0.5]], "relaxed_in": "r²SCAN", "starting_structure": "a calculated one from the Alexandria database"}, "values": {"filled_shells": {"Pd 4d": {"electrons_per_atom": 9.6, "centre_eV": -3.6, "lower_mark_eV": -4.4, "upper_mark_eV": -2.5}, "Al 3p": {"electrons_per_atom": 3.5, "centre_eV": -2.81, "lower_mark_eV": -5.2, "upper_mark_eV": -0.6}}, "states_at_the_fermi_level_per_eV_per_atom": 0.29, "mean_states_per_eV_per_atom_in_ranges_from_the_fermi_level": {"−1.5 to 0 eV": 0.35, "−0.3 to 0 eV": 0.3, "0 to 0.3 eV": 0.34, "0 to 1.5 eV": 0.34}, "shares_at_the_fermi_level_percent": {"Al 3p": 25, "Pd 4d": 6, "the rest": 68}, "states_at_the_fermi_level_per_eV_per_atom_of_its_element": {"Pd 4d": 0.11, "Al 3p": 0.45}}, "ground_state": {"method": "r²SCAN", "program": "our DFT code", "energy_above_hull_meV_per_atom": 37, "magnetic_order": "none"}, "notes_on_the_results": {"notes": ["Within 1.5 eV of the Fermi level the density of states, per eV and atom and averaged over about 0.1 eV, is highest (0.43) at −1.05 eV. Within 1.5 eV of the Fermi level it is lowest (0.22) at −1.30 eV.", "The rest of the states lies in shells that aren't named, such as most elements' outer s, or in no orbital, as between the atoms. At the Fermi level it is so large that the named shells are a poor description. Most metals' empty p shells aren't projected on, so their neighbours' counts and shares take in part of that weight."]}, "run_times": {"this_property": ["Our DFT code, r²SCAN single point with density of states (6 atoms, 9×9×9 k-mesh, 16×16×16 k-mesh for the density of states): 16 s on 16 vCPUs (AMD EPYC)."]}}